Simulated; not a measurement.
{"fragment": "PH2", "formula": "PH2", "face": "θ-CuAl₂(001)", "about": "Part of a network of reactions for the thermal atomic layer deposition of CuAl2 on itself. The slab was cut from the crystal at rev-vdW-DF2's lattice (a = 6.044, c = 4.870 Å), and is 7.1 Å thick, with its lowest 55% of atoms held and Al outermost. In rev-vdW-DF2 it had the lowest surface energy of 29 endings of 9 low-index faces that aren't polar, each in its smallest cell, at chemical potentials midway between those of the film's equilibria with its two neighbouring solids. In rev-vdW-DF2's tests of this slab with Cl, CO and an adatom, a finer k-mesh than the energies' moved an energy of adsorption by up to 0.07 eV (5.8%), a wider cell (where the site was the same) by 0.02 eV (1.8%), and more held layers by 0.10 eV (8.0%), where the percentages are of those energies' mean size. The film is taken to be this form of the crystal, though it may grow in another, or be amorphous.", "method": "Plane-wave PAW DFT. rev-vdW-DF2 made the structures and vibrations, from starts that learned potentials proposed, and r²SCAN+rVV10, optB88-vdW and RPBE are single points on those structures. optB88-vdW is close kin to rev-vdW-DF2, so their agreement shows little, and RPBE has no dispersion, so it binds large fragments too weakly. A star marks what is adsorbed. Each fragment is alone in its cell on a clean face, where a film that grows is crowded and rough. Energies are electronic, with no zero-point energy unless they say so. The slab is Al64Cu24, with its lowest 48 atoms held, in a cell of 1.46 nm² by 22.5 Å, with a dipole correction. Its k-mesh is 3×3 for structures and 3×3 for energies, which are extrapolated from a Gaussian smearing of 0.2 eV. Each energy had a search for lower electronic states. rev-vdW-DF2's also tested for a magnet, and the other methods have spin only where it found one. Free molecules and solids were relaxed in rev-vdW-DF2 too, in cells and meshes of their own, and each method has one cutoff for them and the slab. Atoms count as bonded within 1.22 times the sum of their covalent radii plus 0.1 Å, and hollows of different stacking aren't told apart. Wavenumbers are with the slab held still, so by the reduced mass the stretch of a bond to one of its atoms is too low, by up to about half where that atom is much the lighter.", "search": "The learned potential PET-MAD relaxed 32 starts, which were made by docking it at random sites. It then tried 16 changes to the lowest. Another learned potential relaxed 96 more starts. DFT relaxed 2 of the proposed structures.", "known_errors": ["Against 9 binding energies of H, O and small molecules on Ru, Rh and Ir, derived from measurements, the mean absolute error was 0.33 eV (29% of the mean size) in rev-vdW-DF2, 0.49 (43%) in r²SCAN+rVV10, 0.33 (29%) in optB88-vdW and 0.29 (25%) in RPBE. In rev-vdW-DF2, all of them were too strong. RPBE's error is mostly that of NH₃ and two alkanes, which it binds too weakly or not at all. In rev-vdW-DF2, 7 differences between them of over 0.2 eV (0.61 on average) were 25% off, and 100% had the right sign. So rev-vdW-DF2 missed our pass mark (0.2 eV and 25%, with differences under 50% off and 85% right in sign). Trends between faces are barely tested. No measured case had a halogen, a precursor or a large ligand, or was on Mo or a compound.", "A random 75 early fragments were searched again, about three times as hard and from another seed. In rev-vdW-DF2 that found a state over 0.1 eV lower (3% of a mean formation energy) in 6 of them, by at most 0.8 eV. The larger ones among them had had about 50 to 65 starts on PET-MAD, where later ones have 112."], "first_starts_that_became_something_else_on_PET-MAD": {"PH* + H*": 1}, "formation_energy_eV": {"reaction": "PH3(g) → PH2* + 0.5 H2(g)", "rev-vdW-DF2": -0.88, "r²SCAN+rVV10": -0.94, "optB88-vdW": -0.9, "RPBE": -0.56, "range": "0.38 eV, 46% of their mean size (0.06 eV without RPBE)", "signs": "agree"}, "in_rev-vdW-DF2": {"bonded": "P to 2 Al", "bonds_to_the_slab_Å": {"P1–Al(s)": [2.41, 2.46]}, "own_bonds_Å": {"P1–H2": 1.43, "P1–H3": 1.43}, "bader_charge_e": -0.84, "bader_charges_e": {"P1": 0.05, "H2": -0.45, "H3": -0.45}, "work_function_eV": {"clean": 4.06, "with_it": 3.96}, "largest_move_of_a_slab_atom_Å": 0.34, "wavenumbers_cm-1": "91 176 232 386 487 533 1021 2244 2290", "poses_and_their_eV_above_it_on_the_structures_mesh": [["P to 2 Al", 0.0], ["P to 2 Al", 0.04]], "structure_Å": "P1 0.00 0.00 2.06; H2 -0.91 -0.19 3.15; H3 1.21 0.22 2.79; Al(s) -0.62 1.35 0.16; Al(s) 0.34 -1.67 0.28"}, "run_times": ["a search for a fragment's poses with the learned potential PET-MAD (91 atoms): 158 s on 16 vCPUs (AMD EPYC).", "relaxations with a learned potential, and not DFT (91 atoms): 16 s on one shared H100.", "rev-vdW-DF2 relaxation of a slab, 3 runs (88 to 91 atoms): 45 to 123 s each on 16 vCPUs (AMD EPYC).", "rev-vdW-DF2 single point on a slab, with a search for lower electronic states, 3 runs (88 to 91 atoms): 23 to 300 s each on 16 vCPUs (AMD EPYC).", "r²SCAN+rVV10 single point on a slab, with a search for lower electronic states, 2 runs (88 to 91 atoms): 96 to 130 s each on 16 vCPUs (AMD EPYC).", "optB88-vdW single point on a slab, with a search for lower electronic states, 2 runs (88 to 91 atoms): 29 to 52 s each on 16 vCPUs (AMD EPYC).", "RPBE single point on a slab, with a search for lower electronic states, 2 runs (88 to 91 atoms): 28 to 43 s each on 16 vCPUs (AMD EPYC).", "rev-vdW-DF2 force constants of an adsorbate by finite differences in the DFT code (91 atoms): 487 s on 16 vCPUs (AMD EPYC)."]}